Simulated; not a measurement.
{"formula": "NaCaBeF5", "space_group": "C2/c", "property": "electric field gradients and quadrupole couplings", "method": {"name": "r²SCAN", "program": "dft", "known_error": "In our tests on 74 crystals, 83 quadrupole couplings of various elements lay typically 10% from the measured ones, and within 25% four times in five, though small ones can be far off."}, "notes": ["The gradients are for atoms at rest. Vzz is the tensor's principal value of largest size. A coupling is the size of eQVzz/h, for the isotope's tabulated quadrupole moment Q (Stone, IAEA, INDC(NDS)-0833, 2021). A site's number counts its element's sites in the structure's order.", "The remaining notes are on the crystal's structure and ground state.", "The gap of a halide in r²SCAN is typically 25 to 35% too narrow, by our tests."], "caution": "Some of these results are doubtful; see the notes after them.", "structure": {"cell": {"a": 6.689, "b": 8.897, "c": 7.789, "beta": 110.99}, "sites": [["Na", "4e", 0, 0.3508, 0.25], ["Ca", "4a", 0, 0, 0], ["Be", "4e", 0, 0.6827, 0.25], ["F", "4e", 0, 0.1074, 0.25], ["F", "8f", 0.1266, 0.2127, 0.6641], ["F", "8f", 0.1502, 0.4241, 0.9001]], "relaxed_in": "r²SCAN", "starting_structure": "a calculated one from the Alexandria database"}, "values": {"sites": {"Na": {"Vzz_1e21_V_per_m2": -1.89, "asymmetry": 0.93, "Vzz_axis": "along b (towards a neighbouring F)", "isotope": "23Na", "quadrupole_coupling_size_MHz": 4.75, "highest_NQR_line_MHz": 2.7}, "Ca": {"Vzz_1e21_V_per_m2": -3.91, "asymmetry": 0.31, "isotope": "43Ca", "quadrupole_coupling_size_MHz": 3.86, "highest_NQR_line_MHz": 0.819}, "Be": {"Vzz_1e21_V_per_m2": -0.053, "asymmetry": 0.7, "isotope": "9Be", "quadrupole_coupling_size_MHz": 0.068, "highest_NQR_line_MHz": 0.037}, "F1": {"Vzz_1e21_V_per_m2": -1.71, "asymmetry": 0.28}, "F2": {"Vzz_1e21_V_per_m2": 6.06, "asymmetry": 0.25}, "F3": {"Vzz_1e21_V_per_m2": 5.78, "asymmetry": 0.16}}}, "ground_state": {"method": "r²SCAN", "program": "dft", "energy_above_hull_meV_per_atom": 63, "magnetic_order": "none"}, "notes_on_the_results": {"notes": ["Where the asymmetry is near 1, Vzz's sign and axis say little."]}, "run_times": {"this_property": ["r²SCAN single point with electric field gradients (16 atoms, 216 k-points): 9 s on 16 vCPUs (Intel Xeon)."]}}